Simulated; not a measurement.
{"material": "amorphous Zr₀.₆Al₀.₄O₁.₁N₀.₄₇ on GaN", "family": "amorphous insulators on GaN and silicon carbide", "design": {"channel": "GaN", "host": "Zr", "guest": "Al", "share": 0.4, "nitrogen": 0.3}, "what": "one periodic stack of amorphous Zr₀.₆Al₀.₄O₁.₁N₀.₄₇ and GaN(0001), with two interfaces", "formula": "Al18Ga120Zr27H18N144O54", "method": "Quenched from the melt with the learned potential PET-MAD, and partly relaxed in r²SCAN with the channel's inner planes held. The barriers use this stack's line-up, HSE06 edges for the channel, and dielectric-dependent PBE0 edges for the vibrating glass. The channel is two mirrored halves, whose backs are capped with hydrogen and face each other across a gap.", "check_against_measurements": {"summary": "Barriers for holes were compared with 18 photoemission values from three groups, mostly of simple oxides on GaN. A change of insulator within one group's values was 0.63 eV off, against 1.03 eV for predicting no change, but among the metal oxides alone it was hardly better than predicting no change. Barriers for electrons failed the same check (1.6 eV off, no better than no change), and oxynitrides, the interface's own dipole and the other properties are unchecked.", "properties": {"barrier for holes": {"bar": "missed, with an error in a change of 0.63 eV, where 0.5 was allowed and predicting no change gives 1.03", "least_change_taken_as_resolved": "0.65 eV"}}, "failed": {"barrier for electrons": "an error in a change of 1.63 eV, against a bar of 0.50 and 1.60 for predicting no change"}}, "known_limit": "Against 12 measured cases on GaN and SiC, ten of this method's conduction edges were within about 0.8 eV, as often high as low. MgO's was about 3 eV too low, and that of an oxide of Al and Ti 1.5 eV too high. So a change in the barrier for electrons between insulators was no better than predicting none.", "caveats": ["By our own rule, a cell is partly crystallised if its cations' strongest Bragg peak is over half a perfect crystal's. Glassy ones have 0.15 to 0.4 of it, and some lie between.", "The hybrid's gaps of these glasses can miss those of real films by about 2 eV either way. Silica's is 9.9 eV against a measured 8.9 (Afanas'ev and Stesmans, 2000), and MgO's barriers on GaN are 2.3 eV for holes and 0.1 for electrons, against a measured 1.2 and 2.8 (Supardan and colleagues, 2019)."], "against_photoemission": "This very pair wasn't compared. In the check's ZrO₂ on GaN, the insulator's conduction edge over the channel's valence edge is 0.32 eV below one group's measured value, and the barrier for holes is 0.75 eV above one group's measured value. Nitrogen moves the valence edge, and this design may miss by another amount.", "quench_ps": 13.8, "partly_crystallised": false, "strongest_bragg_peak_of_the_cations": 0.285, "barriers_ev": {"electrons": 0.42, "holes": 0.503}, "r2scan_gap_at_one_k_point_ev": 2.056, "largest_force_left_ev_angstrom": 0.098, "structure_from_learned_potential": {"lattice_angstrom": [[9.567, 5.524, 0.0], [-9.567, 5.524, 0.0], [0.0, 0.0, 44.985]], "sites_fractional": [["Ga", 0.9997, 0.5013, 0.625], ["Ga", 0.1695, 0.8342, 0.6218], ["Ga", 0.0009, 0.0008, 0.6216], ["Ga", 0.1669, 0.3399, 0.6272], ["Ga", 0.3357, 0.6704, 0.626], ["Ga", 0.336, 0.1714, 0.6249], ["Ga", 0.5021, 0.5015, 0.624], ["Ga", 0.6663, 0.8344, 0.6226], ["Ga", 0.4992, 0.001, 0.6243], ["Ga", 0.6696, 0.334, 0.6256], ["Ga", 0.834, 0.6657, 0.6229], ["Ga", 0.8374, 0.1707, 0.621], ["N", 0.1689, 0.6675, 0.6095], ["N", 0.3344, 0.0049, 0.6097], ["N", 0.1684, 0.1721, 0.611], ["N", 0.3345, 0.5016, 0.6109], ["N", 0.4983, 0.8349, 0.609], ["N", 0.5024, 0.3357, 0.61], ["N", 0.6678, 0.667, 0.6094], ["N", 0.8348, 0.0006, 0.6084], ["N", 0.6672, 0.1673, 0.6096], ["N", 0.834, 0.5, 0.6095], ["N", 0.0009, 0.8338, 0.6091], ["N", 0.0039, 0.3368, 0.6092], ["Ga", 0.1672, 0.6661, 0.5663], ["Ga", 0.334, 0.0012, 0.5661], ["Ga", 0.1678, 0.1687, 0.5667], ["Ga", 0.3332, 0.5003, 0.567], ["Ga", 0.4988, 0.8331, 0.5661], ["Ga", 0.5007, 0.3338, 0.5665], ["Ga", 0.6665, 0.6662, 0.5659], ["Ga", 0.8332, 0.9998, 0.5653], ["Ga", 0.6662, 0.1668, 0.5662], ["Ga", 0.8335, 0.4994, 0.5663], ["Ga", 1.0, 0.833, 0.5656], ["Ga", 0.0016, 0.3346, 0.5661], ["N", 0.0, 0.5, 0.5517], ["N", 0.1667, 0.8333, 0.5517], ["N", 0.0, 0.0, 0.5517], ["N", 0.1667, 0.3333, 0.5517], ["N", 0.3333, 0.6667, 0.5517], ["N", 0.3333, 0.1667, 0.5517], ["N", 0.5, 0.5, 0.5517], ["N", 0.6667, 0.8333, 0.5517], ["N", 0.5, 0.0, 0.5517], ["N", 0.6667, 0.3333, 0.5517], ["N", 0.8333, 0.6667, 0.5517], ["N", 0.8333, 0.1667, 0.5517], ["Ga", 0.0, 0.5, 0.5082], ["Ga", 0.1667, 0.8333, 0.5082], ["Ga", 0.0, 0.0, 0.5082], ["Ga", 0.1667, 0.3333, 0.5082], ["Ga", 0.3333, 0.6667, 0.5082], ["Ga", 0.3333, 0.1667, 0.5082], ["Ga", 0.5, 0.5, 0.5082], ["Ga", 0.6667, 0.8333, 0.5082], ["Ga", 0.5, 0.0, 0.5082], ["Ga", 0.6667, 0.3333, 0.5082], ["Ga", 0.8333, 0.6667, 0.5082], ["Ga", 0.8333, 0.1667, 0.5082], ["N", 0.1667, 0.6667, 0.494], ["N", 0.3333, 1.0, 0.494], ["N", 0.1667, 0.1667, 0.494], ["N", 0.3333, 0.5, 0.494], ["N", 0.5, 0.8333, 0.494], ["N", 0.5, 0.3333, 0.494], ["N", 0.6667, 0.6667, 0.494], ["N", 0.8333, 1.0, 0.494], ["N", 0.6667, 0.1667, 0.494], ["N", 0.8333, 0.5, 0.494], ["N", 0.0, 0.8333, 0.494], ["N", 1.0, 0.3333, 0.494], ["Ga", 0.1667, 0.6667, 0.4505], ["Ga", 0.3333, 1.0, 0.4505], ["Ga", 0.1667, 0.1667, 0.4505], ["Ga", 0.3333, 0.5, 0.4505], ["Ga", 0.5, 0.8333, 0.4505], ["Ga", 0.5, 0.3333, 0.4505], ["Ga", 0.6667, 0.6667, 0.4505], ["Ga", 0.8333, 1.0, 0.4505], ["Ga", 0.6667, 0.1667, 0.4505], ["Ga", 0.8333, 0.5, 0.4505], ["Ga", 0.0, 0.8333, 0.4505], ["Ga", 1.0, 0.3333, 0.4505], ["N", 0.0, 0.5, 0.4363], ["N", 0.1667, 0.8333, 0.4363], ["N", 0.0, 0.0, 0.4363], ["N", 0.1667, 0.3333, 0.4363], ["N", 0.3333, 0.6667, 0.4363], ["N", 0.3333, 0.1667, 0.4363], ["N", 0.5, 0.5, 0.4363], ["N", 0.6667, 0.8333, 0.4363], ["N", 0.5, 0.0, 0.4363], ["N", 0.6667, 0.3333, 0.4363], ["N", 0.8333, 0.6667, 0.4363], ["N", 0.8333, 0.1667, 0.4363], ["Ga", 0.0, 0.5, 0.3928], ["Ga", 0.1667, 0.8333, 0.3928], ["Ga", 0.0, 0.0, 0.3928], ["Ga", 0.1667, 0.3333, 0.3928], ["Ga", 0.3333, 0.6667, 0.3928], ["Ga", 0.3333, 0.1667, 0.3928], ["Ga", 0.5, 0.5, 0.3928], ["Ga", 0.6667, 0.8333, 0.3928], ["Ga", 0.5, 0.0, 0.3928], ["Ga", 0.6667, 0.3333, 0.3928], ["Ga", 0.8333, 0.6667, 0.3928], ["Ga", 0.8333, 0.1667, 0.3928], ["N", 0.1667, 0.6667, 0.3785], ["N", 0.3333, 1.0, 0.3785], ["N", 0.1667, 0.1667, 0.3785], ["N", 0.3333, 0.5, 0.3785], ["N", 0.5, 0.8333, 0.3785], ["N", 0.5, 0.3333, 0.3785], ["N", 0.6667, 0.6667, 0.3785], ["N", 0.8333, 1.0, 0.3785], ["N", 0.6667, 0.1667, 0.3785], ["N", 0.8333, 0.5, 0.3785], ["N", 0.0, 0.8333, 0.3785], ["N", 1.0, 0.3333, 0.3785], ["H", 0.3333, 1.0, 0.3559], ["H", 0.1667, 0.1667, 0.3559], ["H", 0.3333, 0.5, 0.3559], ["H", 0.5, 0.8333, 0.3559], ["H", 0.6667, 0.6667, 0.3559], ["H", 0.6667, 0.1667, 0.3559], ["H", 0.8333, 0.5, 0.3559], ["H", 0.0, 0.8333, 0.3559], ["H", 1.0, 0.3333, 0.3559], ["Ga", 0.9953, 0.4967, 0.9963], ["Ga", 0.1675, 0.8343, 0.9985], ["Ga", 1.0, 0.0037, 0.0016], ["Ga", 0.1712, 0.3411, 0.0034], ["Ga", 0.3322, 0.669, 0.9982], ["Ga", 0.3311, 0.1666, 0.9978], ["Ga", 0.5014, 0.5031, 0.0027], ["Ga", 0.6698, 0.8386, 0.9998], ["Ga", 0.5021, 0.003, 0.0008], ["Ga", 0.6617, 0.3352, 0.0002], ["Ga", 0.8362, 0.6668, 0.0025], ["Ga", 0.8373, 0.1677, 0.0002], ["N", 0.1624, 0.6647, 0.0125], ["N", 0.3332, 0.0013, 0.0132], ["N", 0.168, 0.1701, 0.0151], ["N", 0.3368, 0.5086, 0.0156], ["N", 0.4998, 0.8336, 0.0135], ["N", 0.4944, 0.3326, 0.015], ["N", 0.6689, 0.6719, 0.0148], ["N", 0.8327, 0.0016, 0.015], ["N", 0.6701, 0.1695, 0.0141], ["N", 0.8335, 0.4968, 0.0142], ["N", 0.0043, 0.8378, 0.0139], ["N", 0.0001, 0.3364, 0.0136], ["Ga", 0.1658, 0.6659, 0.0566], ["Ga", 0.3331, 0.0004, 0.0572], ["Ga", 0.1678, 0.167, 0.058], ["Ga", 0.3342, 0.502, 0.0584], ["Ga", 0.4998, 0.8327, 0.0573], ["Ga", 0.4989, 0.3325, 0.0579], ["Ga", 0.667, 0.6678, 0.0581], ["Ga", 0.8329, 0.0002, 0.0582], ["Ga", 0.6673, 0.1671, 0.0575], ["Ga", 0.8339, 0.4987, 0.0575], ["Ga", 0.0014, 0.8342, 0.0577], ["Ga", 0.9994, 0.3343, 0.0575], ["N", 0.0, 0.5, 0.072], ["N", 0.1667, 0.8333, 0.072], ["N", 0.0, 0.0, 0.072], ["N", 0.1667, 0.3333, 0.072], ["N", 0.3333, 0.6667, 0.072], ["N", 0.3333, 0.1667, 0.072], ["N", 0.5, 0.5, 0.072], ["N", 0.6667, 0.8333, 0.072], ["N", 0.5, 0.0, 0.072], ["N", 0.6667, 0.3333, 0.072], ["N", 0.8333, 0.6667, 0.072], ["N", 0.8333, 0.1667, 0.072], ["Ga", 0.0, 0.5, 0.1155], ["Ga", 0.1667, 0.8333, 0.1155], ["Ga", 0.0, 0.0, 0.1155], ["Ga", 0.1667, 0.3333, 0.1155], ["Ga", 0.3333, 0.6667, 0.1155], ["Ga", 0.3333, 0.1667, 0.1155], ["Ga", 0.5, 0.5, 0.1155], ["Ga", 0.6667, 0.8333, 0.1155], ["Ga", 0.5, 0.0, 0.1155], ["Ga", 0.6667, 0.3333, 0.1155], ["Ga", 0.8333, 0.6667, 0.1155], ["Ga", 0.8333, 0.1667, 0.1155], ["N", 0.1667, 0.6667, 0.1297], ["N", 0.3333, 1.0, 0.1297], ["N", 0.1667, 0.1667, 0.1297], ["N", 0.3333, 0.5, 0.1297], ["N", 0.5, 0.8333, 0.1297], ["N", 0.5, 0.3333, 0.1297], ["N", 0.6667, 0.6667, 0.1297], ["N", 0.8333, 1.0, 0.1297], ["N", 0.6667, 0.1667, 0.1297], ["N", 0.8333, 0.5, 0.1297], ["N", 0.0, 0.8333, 0.1297], ["N", 1.0, 0.3333, 0.1297], ["Ga", 0.1667, 0.6667, 0.1732], ["Ga", 0.3333, 1.0, 0.1732], ["Ga", 0.1667, 0.1667, 0.1732], ["Ga", 0.3333, 0.5, 0.1732], ["Ga", 0.5, 0.8333, 0.1732], ["Ga", 0.5, 0.3333, 0.1732], ["Ga", 0.6667, 0.6667, 0.1732], ["Ga", 0.8333, 1.0, 0.1732], ["Ga", 0.6667, 0.1667, 0.1732], ["Ga", 0.8333, 0.5, 0.1732], ["Ga", 0.0, 0.8333, 0.1732], ["Ga", 1.0, 0.3333, 0.1732], ["N", 0.0, 0.5, 0.1874], ["N", 0.1667, 0.8333, 0.1874], ["N", 0.0, 0.0, 0.1874], ["N", 0.1667, 0.3333, 0.1874], ["N", 0.3333, 0.6667, 0.1874], ["N", 0.3333, 0.1667, 0.1874], ["N", 0.5, 0.5, 0.1874], ["N", 0.6667, 0.8333, 0.1874], ["N", 0.5, 0.0, 0.1874], ["N", 0.6667, 0.3333, 0.1874], ["N", 0.8333, 0.6667, 0.1874], ["N", 0.8333, 0.1667, 0.1874], ["Ga", 0.0, 0.5, 0.2309], ["Ga", 0.1667, 0.8333, 0.2309], ["Ga", 0.0, 0.0, 0.2309], ["Ga", 0.1667, 0.3333, 0.2309], ["Ga", 0.3333, 0.6667, 0.2309], ["Ga", 0.3333, 0.1667, 0.2309], ["Ga", 0.5, 0.5, 0.2309], ["Ga", 0.6667, 0.8333, 0.2309], ["Ga", 0.5, 0.0, 0.2309], ["Ga", 0.6667, 0.3333, 0.2309], ["Ga", 0.8333, 0.6667, 0.2309], ["Ga", 0.8333, 0.1667, 0.2309], ["N", 0.1667, 0.6667, 0.2452], ["N", 0.3333, 1.0, 0.2452], ["N", 0.1667, 0.1667, 0.2452], ["N", 0.3333, 0.5, 0.2452], ["N", 0.5, 0.8333, 0.2452], ["N", 0.5, 0.3333, 0.2452], ["N", 0.6667, 0.6667, 0.2452], ["N", 0.8333, 1.0, 0.2452], ["N", 0.6667, 0.1667, 0.2452], ["N", 0.8333, 0.5, 0.2452], ["N", 0.0, 0.8333, 0.2452], ["N", 1.0, 0.3333, 0.2452], ["H", 0.3333, 1.0, 0.2678], ["H", 0.1667, 0.1667, 0.2678], ["H", 0.3333, 0.5, 0.2678], ["H", 0.5, 0.8333, 0.2678], ["H", 0.6667, 0.6667, 0.2678], ["H", 0.6667, 0.1667, 0.2678], ["H", 0.8333, 0.5, 0.2678], ["H", 0.0, 0.8333, 0.2678], ["H", 1.0, 0.3333, 0.2678], ["O", 0.1994, 0.0281, 0.7692], ["Zr", 0.1846, 0.3418, 0.8801], ["N", 0.6546, 0.0333, 0.907], ["Zr", 0.6241, 0.975, 0.7519], ["N", 0.6188, 0.309, 0.9596], ["N", 0.3371, 0.0033, 0.7175], ["N", 0.8944, 0.7366, 0.7747], ["O", 0.6819, 0.6801, 0.7155], ["O", 0.2007, 0.3577, 0.9625], ["O", 0.5333, 0.5302, 0.7724], ["Zr", 0.8315, 0.8429, 0.7354], ["O", 0.5279, 0.2328, 0.7735], ["N", 0.1051, 0.6183, 0.9009], ["N", 0.8215, 0.011, 0.717], ["O", 0.7211, 0.7664, 0.8661], ["O", 0.8504, 0.6783, 0.6651], ["Zr", 0.0136, 0.6621, 0.7429], ["O", 0.5087, 0.5099, 0.6674], ["O", 0.3467, 0.6275, 0.7848], ["O", 0.1942, 0.42, 0.8292], ["Zr", 0.803, 0.1962, 0.865], ["Al", 0.3545, 0.5966, 0.8283], ["Zr", 0.8708, 0.0227, 0.9243], ["O", 0.841, 0.1679, 0.9576], ["Al", 0.3489, 0.5101, 0.944], ["O", 0.2142, 0.2049, 0.8558], ["Zr", 0.7069, 0.6792, 0.9364], ["Al", 0.0953, 0.2339, 0.748], ["Zr", 0.4833, 0.3238, 0.9325], ["Al", 0.962, 0.4468, 0.9102], ["Zr", 0.3319, 0.3378, 0.6937], ["N", 0.5444, 0.0966, 0.8503], ["Al", 0.315, 0.7662, 0.7917], ["O", 0.8437, 0.3521, 0.837], ["Al", 0.8068, 0.9371, 0.8492], ["O", 0.8644, 0.0501, 0.8793], ["Al", 0.8418, 0.0623, 0.7959], ["N", 0.7725, 0.3309, 0.9004], ["O", 0.0029, 0.9858, 0.6644], ["N", 0.7212, 0.8748, 0.7743], ["O", 0.9314, 0.4754, 0.7744], ["O", 0.8348, 0.4896, 0.7232], ["Zr", 0.5086, 0.6801, 0.69], ["Zr", 0.1541, 0.2431, 0.8122], ["O", 0.1648, 0.7571, 0.7764], ["O", 0.3438, 0.5472, 0.8692], ["O", 0.5287, 0.6201, 0.8277], ["O", 0.9999, 0.3323, 0.8882], ["Al", 0.1538, 0.5222, 0.6828], ["N", 0.6485, 0.8337, 0.6639], ["O", 0.1329, 0.8949, 0.8866], ["O", 0.9998, 0.3036, 0.7292], ["N", 0.0184, 0.8419, 0.7188], ["N", 0.6356, 0.5117, 0.9084], ["Al", 0.5171, 0.9484, 0.8262], ["Al", 0.1631, 0.6601, 0.9404], ["O", 0.5131, 0.3524, 0.7138], ["Al", 0.1849, 0.0139, 0.7293], ["O", 0.3735, 0.2715, 0.8082], ["O", 0.006, 0.1164, 0.7773], ["N", 0.3287, 0.6646, 0.6689], ["Al", 0.3615, 0.1168, 0.7872], ["Zr", 0.9257, 0.7761, 0.8679], ["Zr", 0.0678, 0.8628, 0.802], ["O", 0.8276, 0.6541, 0.9628], ["O", 0.1531, 0.6424, 0.7146], ["Al", 0.6952, 0.4265, 0.8817], ["O", 0.4752, 0.9333, 0.7857], ["Zr", 0.2095, 0.7588, 0.8685], ["N", 0.3601, 0.8745, 0.9043], ["Al", 0.3734, 0.5164, 0.7606], ["Al", 0.5059, 0.0399, 0.8885], ["O", 0.6982, 0.4983, 0.8062], ["Zr", 0.5032, 0.8431, 0.9307], ["Zr", 0.3966, 0.18, 0.8524], ["O", 0.8479, 0.156, 0.6627], ["O", 0.5385, 0.38, 0.8592], ["Zr", 0.705, 0.6996, 0.7979], ["N", 0.6628, 0.3388, 0.6673], ["N", 0.1631, 0.1684, 0.7187], ["O", 0.0076, 0.4995, 0.9533], ["O", 0.6608, 0.15, 0.7212], ["N", 0.3246, 0.6599, 0.9549], ["N", 0.0493, 0.7211, 0.8358], ["N", 0.9189, 0.8827, 0.829], ["Zr", 0.6738, 0.0062, 0.6834], ["O", 0.8151, 0.5708, 0.8609], ["O", 0.5197, 0.0015, 0.9597], ["Zr", 0.8857, 0.5227, 0.8169], ["O", 0.3503, 0.1965, 0.6667], ["O", 0.6863, 0.8533, 0.957], ["O", 0.0064, 0.4981, 0.6648], ["O", 0.2296, 0.3529, 0.7714], ["O", 0.3664, 0.5119, 0.7214], ["O", 0.6942, 0.9784, 0.8287], ["Zr", 0.8359, 0.3156, 0.7433], ["Zr", 0.6976, 0.5009, 0.6914], ["N", 0.2978, 0.1522, 0.9552], ["N", 0.3543, 0.7689, 0.8332], ["Zr", 0.6892, 0.1904, 0.9389], ["O", 0.7739, 0.1537, 0.7744], ["O", 0.003, 0.0435, 0.9617], ["N", 0.432, 0.1547, 0.9015], ["O", 0.2885, 0.0139, 0.8207], ["O", 0.3335, 0.397, 0.9134], ["O", 0.5294, 0.6864, 0.9133], ["O", 0.5099, 0.8469, 0.7168], ["Al", 0.1579, 0.1919, 0.9478], ["O", 0.1583, 0.8371, 0.6638], ["Zr", 0.9972, 0.1424, 0.6883], ["Zr", 0.2578, 0.9792, 0.923], ["Zr", 0.3125, 0.8413, 0.6918], ["O", 0.8702, 0.8427, 0.9135], ["O", 0.0796, 0.1684, 0.9131], ["Zr", 0.5012, 0.1725, 0.6938], ["Zr", 0.5416, 0.5825, 0.8744], ["Al", 0.5385, 0.3849, 0.7881], ["N", 0.4889, 0.0029, 0.6671], ["Al", 0.0044, 0.8307, 0.6774], ["N", 0.1619, 0.3472, 0.6714], ["O", 0.4987, 0.5126, 0.9609], ["O", 0.9454, 0.1594, 0.8282], ["O", 0.1769, 0.8194, 0.9562]]}, "structure_after_r2scan": {"lattice_angstrom": [[9.567, 5.524, 0.0], [-9.567, 5.524, 0.0], [0.0, 0.0, 44.985]], "sites_fractional": [["Ga", 0.999, 0.4994, 0.6247], ["Ga", 0.1676, 0.8321, 0.6219], ["Ga", 0.9995, 0.9984, 0.6217], ["Ga", 0.1654, 0.3375, 0.6273], ["Ga", 0.3343, 0.6685, 0.626], ["Ga", 0.3346, 0.1699, 0.625], ["Ga", 0.5, 0.4995, 0.6242], ["Ga", 0.6642, 0.8323, 0.6228], ["Ga", 0.4976, 0.9992, 0.6246], ["Ga", 0.6679, 0.3325, 0.6258], ["Ga", 0.8324, 0.6634, 0.6229], ["Ga", 0.8359, 0.1684, 0.621], ["N", 0.1678, 0.6663, 0.6094], ["N", 0.3327, 0.0031, 0.6099], ["N", 0.1669, 0.1698, 0.611], ["N", 0.3332, 0.5, 0.6108], ["N", 0.4969, 0.8334, 0.609], ["N", 0.5007, 0.3342, 0.61], ["N", 0.6665, 0.6651, 0.6096], ["N", 0.8335, 0.9984, 0.6085], ["N", 0.6662, 0.1657, 0.6097], ["N", 0.833, 0.4984, 0.6095], ["N", 0.9993, 0.8316, 0.6091], ["N", 0.0024, 0.3344, 0.6092], ["Ga", 0.1672, 0.666, 0.5663], ["Ga", 0.3339, 0.0011, 0.5663], ["Ga", 0.1676, 0.1686, 0.5668], ["Ga", 0.3329, 0.5, 0.5671], ["Ga", 0.4986, 0.833, 0.5662], ["Ga", 0.5005, 0.3337, 0.5666], ["Ga", 0.6663, 0.6661, 0.5661], ["Ga", 0.833, 0.9995, 0.5655], ["Ga", 0.666, 0.1667, 0.5663], ["Ga", 0.8333, 0.4992, 0.5664], ["Ga", 0.9998, 0.8327, 0.5656], ["Ga", 0.0015, 0.3342, 0.5662], ["N", 0.0, 0.5, 0.5517], ["N", 0.1667, 0.8333, 0.5517], ["N", 0.0, 0.0, 0.5517], ["N", 0.1667, 0.3333, 0.5517], ["N", 0.3333, 0.6667, 0.5517], ["N", 0.3333, 0.1667, 0.5517], ["N", 0.5, 0.5, 0.5517], ["N", 0.6667, 0.8333, 0.5517], ["N", 0.5, 0.0, 0.5517], ["N", 0.6667, 0.3333, 0.5517], ["N", 0.8333, 0.6667, 0.5517], ["N", 0.8333, 0.1667, 0.5517], ["Ga", 0.0, 0.5, 0.5082], ["Ga", 0.1667, 0.8333, 0.5082], ["Ga", 0.0, 0.0, 0.5082], ["Ga", 0.1667, 0.3333, 0.5082], ["Ga", 0.3333, 0.6667, 0.5082], ["Ga", 0.3333, 0.1667, 0.5082], ["Ga", 0.5, 0.5, 0.5082], ["Ga", 0.6667, 0.8333, 0.5082], ["Ga", 0.5, 0.0, 0.5082], ["Ga", 0.6667, 0.3333, 0.5082], ["Ga", 0.8333, 0.6667, 0.5082], ["Ga", 0.8333, 0.1667, 0.5082], ["N", 0.1667, 0.6667, 0.494], ["N", 0.3333, 1.0, 0.494], ["N", 0.1667, 0.1667, 0.494], ["N", 0.3333, 0.5, 0.494], ["N", 0.5, 0.8333, 0.494], ["N", 0.5, 0.3333, 0.494], ["N", 0.6667, 0.6667, 0.494], ["N", 0.8333, 1.0, 0.494], ["N", 0.6667, 0.1667, 0.494], ["N", 0.8333, 0.5, 0.494], ["N", 0.0, 0.8333, 0.494], ["N", 1.0, 0.3333, 0.494], ["Ga", 0.1667, 0.6667, 0.4505], ["Ga", 0.3333, 1.0, 0.4505], ["Ga", 0.1667, 0.1667, 0.4505], ["Ga", 0.3333, 0.5, 0.4505], ["Ga", 0.5, 0.8333, 0.4505], ["Ga", 0.5, 0.3333, 0.4505], ["Ga", 0.6667, 0.6667, 0.4505], ["Ga", 0.8333, 1.0, 0.4505], ["Ga", 0.6667, 0.1667, 0.4505], ["Ga", 0.8333, 0.5, 0.4505], ["Ga", 0.0, 0.8333, 0.4505], ["Ga", 1.0, 0.3333, 0.4505], ["N", 0.0, 0.5, 0.4363], ["N", 0.1667, 0.8333, 0.4363], ["N", 0.0, 0.0, 0.4363], ["N", 0.1667, 0.3333, 0.4363], ["N", 0.3333, 0.6667, 0.4363], ["N", 0.3333, 0.1667, 0.4363], ["N", 0.5, 0.5, 0.4363], ["N", 0.6667, 0.8333, 0.4363], ["N", 0.5, 0.0, 0.4363], ["N", 0.6667, 0.3333, 0.4363], ["N", 0.8333, 0.6667, 0.4363], ["N", 0.8333, 0.1667, 0.4363], ["Ga", 0.0, 0.5, 0.3928], ["Ga", 0.1667, 0.8333, 0.3928], ["Ga", 0.0, 0.0, 0.3928], ["Ga", 0.1667, 0.3333, 0.3928], ["Ga", 0.3333, 0.6667, 0.3928], ["Ga", 0.3333, 0.1667, 0.3928], ["Ga", 0.5, 0.5, 0.3928], ["Ga", 0.6667, 0.8333, 0.3928], ["Ga", 0.5, 0.0, 0.3928], ["Ga", 0.6667, 0.3333, 0.3928], ["Ga", 0.8333, 0.6667, 0.3928], ["Ga", 0.8333, 0.1667, 0.3928], ["N", 0.1667, 0.6667, 0.3785], ["N", 0.3333, 1.0, 0.3785], ["N", 0.1667, 0.1667, 0.3785], ["N", 0.3333, 0.5, 0.3785], ["N", 0.5, 0.8333, 0.3785], ["N", 0.5, 0.3333, 0.3785], ["N", 0.6667, 0.6667, 0.3785], ["N", 0.8333, 1.0, 0.3785], ["N", 0.6667, 0.1667, 0.3785], ["N", 0.8333, 0.5, 0.3785], ["N", 0.0, 0.8333, 0.3785], ["N", 1.0, 0.3333, 0.3785], ["H", 0.3333, 1.0, 0.3559], ["H", 0.1667, 0.1667, 0.3559], ["H", 0.3333, 0.5, 0.3559], ["H", 0.5, 0.8333, 0.3559], ["H", 0.6667, 0.6667, 0.3559], ["H", 0.6667, 0.1667, 0.3559], ["H", 0.8333, 0.5, 0.3559], ["H", 0.0, 0.8333, 0.3559], ["H", 1.0, 0.3333, 0.3559], ["Ga", 0.9951, 0.4944, 0.9963], ["Ga", 0.1671, 0.8316, 0.9984], ["Ga", 0.0002, 0.0025, 0.0014], ["Ga", 0.1726, 0.3404, 0.0021], ["Ga", 0.3311, 0.6659, 0.998], ["Ga", 0.3305, 0.1634, 0.9977], ["Ga", 0.5011, 0.5005, 0.0026], ["Ga", 0.6696, 0.8359, 0.9995], ["Ga", 0.5018, 0.0004, 0.0006], ["Ga", 0.662, 0.3322, 0.9998], ["Ga", 0.8357, 0.6647, 0.0022], ["Ga", 0.8378, 0.1656, 0.9998], ["N", 0.1618, 0.6626, 0.0126], ["N", 0.333, 0.9985, 0.0131], ["N", 0.1685, 0.1693, 0.0148], ["N", 0.337, 0.5065, 0.0154], ["N", 0.4999, 0.8314, 0.0134], ["N", 0.4949, 0.3302, 0.0148], ["N", 0.6688, 0.6697, 0.0147], ["N", 0.8324, 0.9994, 0.0148], ["N", 0.6703, 0.1667, 0.014], ["N", 0.8335, 0.4951, 0.0141], ["N", 0.0042, 0.8362, 0.0137], ["N", 0.0011, 0.3344, 0.0133], ["Ga", 0.1656, 0.6656, 0.0566], ["Ga", 0.333, 0.0001, 0.0571], ["Ga", 0.1678, 0.1673, 0.0578], ["Ga", 0.3339, 0.5016, 0.0582], ["Ga", 0.4997, 0.8325, 0.0572], ["Ga", 0.4988, 0.3321, 0.0578], ["Ga", 0.6669, 0.6676, 0.058], ["Ga", 0.8328, 1.0, 0.058], ["Ga", 0.6673, 0.1668, 0.0574], ["Ga", 0.8338, 0.4985, 0.0574], ["Ga", 0.0015, 0.8342, 0.0575], ["Ga", 0.9998, 0.334, 0.0573], ["N", 0.0, 0.5, 0.072], ["N", 0.1667, 0.8333, 0.072], ["N", 0.0, 0.0, 0.072], ["N", 0.1667, 0.3333, 0.072], ["N", 0.3333, 0.6667, 0.072], ["N", 0.3333, 0.1667, 0.072], ["N", 0.5, 0.5, 0.072], ["N", 0.6667, 0.8333, 0.072], ["N", 0.5, 0.0, 0.072], ["N", 0.6667, 0.3333, 0.072], ["N", 0.8333, 0.6667, 0.072], ["N", 0.8333, 0.1667, 0.072], ["Ga", 0.0, 0.5, 0.1155], ["Ga", 0.1667, 0.8333, 0.1155], ["Ga", 0.0, 0.0, 0.1155], ["Ga", 0.1667, 0.3333, 0.1155], ["Ga", 0.3333, 0.6667, 0.1155], ["Ga", 0.3333, 0.1667, 0.1155], ["Ga", 0.5, 0.5, 0.1155], ["Ga", 0.6667, 0.8333, 0.1155], ["Ga", 0.5, 0.0, 0.1155], ["Ga", 0.6667, 0.3333, 0.1155], ["Ga", 0.8333, 0.6667, 0.1155], ["Ga", 0.8333, 0.1667, 0.1155], ["N", 0.1667, 0.6667, 0.1297], ["N", 0.3333, 1.0, 0.1297], ["N", 0.1667, 0.1667, 0.1297], ["N", 0.3333, 0.5, 0.1297], ["N", 0.5, 0.8333, 0.1297], ["N", 0.5, 0.3333, 0.1297], ["N", 0.6667, 0.6667, 0.1297], ["N", 0.8333, 1.0, 0.1297], ["N", 0.6667, 0.1667, 0.1297], ["N", 0.8333, 0.5, 0.1297], ["N", 0.0, 0.8333, 0.1297], ["N", 1.0, 0.3333, 0.1297], ["Ga", 0.1667, 0.6667, 0.1732], ["Ga", 0.3333, 1.0, 0.1732], ["Ga", 0.1667, 0.1667, 0.1732], ["Ga", 0.3333, 0.5, 0.1732], ["Ga", 0.5, 0.8333, 0.1732], ["Ga", 0.5, 0.3333, 0.1732], ["Ga", 0.6667, 0.6667, 0.1732], ["Ga", 0.8333, 1.0, 0.1732], ["Ga", 0.6667, 0.1667, 0.1732], ["Ga", 0.8333, 0.5, 0.1732], ["Ga", 0.0, 0.8333, 0.1732], ["Ga", 1.0, 0.3333, 0.1732], ["N", 0.0, 0.5, 0.1874], ["N", 0.1667, 0.8333, 0.1874], ["N", 0.0, 0.0, 0.1874], ["N", 0.1667, 0.3333, 0.1874], ["N", 0.3333, 0.6667, 0.1874], ["N", 0.3333, 0.1667, 0.1874], ["N", 0.5, 0.5, 0.1874], ["N", 0.6667, 0.8333, 0.1874], ["N", 0.5, 0.0, 0.1874], ["N", 0.6667, 0.3333, 0.1874], ["N", 0.8333, 0.6667, 0.1874], ["N", 0.8333, 0.1667, 0.1874], ["Ga", 0.0, 0.5, 0.2309], ["Ga", 0.1667, 0.8333, 0.2309], ["Ga", 0.0, 0.0, 0.2309], ["Ga", 0.1667, 0.3333, 0.2309], ["Ga", 0.3333, 0.6667, 0.2309], ["Ga", 0.3333, 0.1667, 0.2309], ["Ga", 0.5, 0.5, 0.2309], ["Ga", 0.6667, 0.8333, 0.2309], ["Ga", 0.5, 0.0, 0.2309], ["Ga", 0.6667, 0.3333, 0.2309], ["Ga", 0.8333, 0.6667, 0.2309], ["Ga", 0.8333, 0.1667, 0.2309], ["N", 0.1667, 0.6667, 0.2452], ["N", 0.3333, 1.0, 0.2452], ["N", 0.1667, 0.1667, 0.2452], ["N", 0.3333, 0.5, 0.2452], ["N", 0.5, 0.8333, 0.2452], ["N", 0.5, 0.3333, 0.2452], ["N", 0.6667, 0.6667, 0.2452], ["N", 0.8333, 1.0, 0.2452], ["N", 0.6667, 0.1667, 0.2452], ["N", 0.8333, 0.5, 0.2452], ["N", 0.0, 0.8333, 0.2452], ["N", 1.0, 0.3333, 0.2452], ["H", 0.3333, 1.0, 0.2678], ["H", 0.1667, 0.1667, 0.2678], ["H", 0.3333, 0.5, 0.2678], ["H", 0.5, 0.8333, 0.2678], ["H", 0.6667, 0.6667, 0.2678], ["H", 0.6667, 0.1667, 0.2678], ["H", 0.8333, 0.5, 0.2678], ["H", 0.0, 0.8333, 0.2678], ["H", 1.0, 0.3333, 0.2678], ["O", 0.1959, 0.0216, 0.7695], ["Zr", 0.1822, 0.3338, 0.8802], ["N", 0.6563, 0.0258, 0.9066], ["Zr", 0.6182, 0.968, 0.7528], ["N", 0.6215, 0.3049, 0.9593], ["N", 0.3338, 0.0004, 0.7173], ["N", 0.8935, 0.7325, 0.7749], ["O", 0.6812, 0.6778, 0.7157], ["O", 0.2077, 0.3584, 0.9613], ["O", 0.5267, 0.5226, 0.7727], ["Zr", 0.8297, 0.84, 0.7361], ["O", 0.5241, 0.2269, 0.7731], ["N", 0.1014, 0.6128, 0.901], ["N", 0.82, 0.0055, 0.7167], ["O", 0.7086, 0.7523, 0.8719], ["O", 0.8472, 0.6739, 0.665], ["Zr", 0.0094, 0.6551, 0.7435], ["O", 0.5044, 0.5076, 0.6672], ["O", 0.343, 0.622, 0.7852], ["O", 0.1954, 0.4185, 0.8291], ["Zr", 0.8067, 0.1924, 0.8641], ["Al", 0.3543, 0.5933, 0.8289], ["Zr", 0.8737, 0.0206, 0.9239], ["O", 0.8399, 0.1651, 0.9573], ["Al", 0.3615, 0.5167, 0.9417], ["O", 0.213, 0.2004, 0.8555], ["Zr", 0.7074, 0.6764, 0.9358], ["Al", 0.0872, 0.223, 0.7487], ["Zr", 0.4842, 0.319, 0.9331], ["Al", 0.9606, 0.4403, 0.9107], ["Zr", 0.3273, 0.3326, 0.6945], ["N", 0.5431, 0.0918, 0.8501], ["Al", 0.3094, 0.7595, 0.7924], ["O", 0.8404, 0.3465, 0.8366], ["Al", 0.7835, 0.9106, 0.8521], ["O", 0.8665, 0.0421, 0.8783], ["Al", 0.838, 0.0554, 0.7975], ["N", 0.7725, 0.3237, 0.9001], ["O", 0.0008, 0.9816, 0.6642], ["N", 0.7146, 0.8664, 0.7742], ["O", 0.928, 0.4714, 0.7751], ["O", 0.8328, 0.4841, 0.7236], ["Zr", 0.5054, 0.6758, 0.6904], ["Zr", 0.1507, 0.2405, 0.8125], ["O", 0.1598, 0.7517, 0.7772], ["O", 0.3389, 0.5424, 0.8698], ["O", 0.5295, 0.6178, 0.8291], ["O", 0.9992, 0.3268, 0.8883], ["Al", 0.1527, 0.5182, 0.683], ["N", 0.6429, 0.8294, 0.664], ["O", 0.1361, 0.8942, 0.8866], ["O", 0.9934, 0.2951, 0.7301], ["N", 0.0147, 0.8357, 0.719], ["N", 0.6363, 0.5049, 0.9089], ["Al", 0.5132, 0.9426, 0.8265], ["Al", 0.1608, 0.6552, 0.9405], ["O", 0.5115, 0.3495, 0.7137], ["Al", 0.1805, 0.0075, 0.7298], ["O", 0.3727, 0.2666, 0.8084], ["O", 0.0004, 0.1037, 0.7781], ["N", 0.3263, 0.6619, 0.6688], ["Al", 0.3585, 0.1115, 0.7875], ["Zr", 0.9252, 0.7696, 0.8689], ["Zr", 0.0624, 0.859, 0.8023], ["O", 0.8271, 0.6532, 0.9625], ["O", 0.1502, 0.6387, 0.7149], ["Al", 0.6962, 0.4209, 0.8821], ["O", 0.4694, 0.927, 0.7862], ["Zr", 0.2093, 0.7538, 0.869], ["N", 0.362, 0.87, 0.9038], ["Al", 0.367, 0.5093, 0.761], ["Al", 0.5087, 0.0346, 0.8883], ["O", 0.6962, 0.493, 0.8056], ["Zr", 0.501, 0.8374, 0.9314], ["Zr", 0.3962, 0.1742, 0.8526], ["O", 0.8437, 0.1482, 0.6624], ["O", 0.5397, 0.3749, 0.8593], ["Zr", 0.7033, 0.694, 0.7979], ["N", 0.6602, 0.3373, 0.6672], ["N", 0.1589, 0.1624, 0.7188], ["O", 0.0064, 0.4949, 0.9533], ["O", 0.6584, 0.1446, 0.7215], ["N", 0.3229, 0.657, 0.9549], ["N", 0.0485, 0.7209, 0.8365], ["N", 0.8954, 0.8605, 0.8299], ["Zr", 0.6704, 0.0024, 0.684], ["O", 0.8153, 0.5644, 0.8612], ["O", 0.5154, 0.9957, 0.9595], ["Zr", 0.8834, 0.5195, 0.8175], ["O", 0.3475, 0.1945, 0.6667], ["O", 0.6852, 0.8489, 0.9567], ["O", 0.0072, 0.4945, 0.6644], ["O", 0.223, 0.3447, 0.7714], ["O", 0.3609, 0.5077, 0.7218], ["O", 0.6913, 0.9701, 0.8295], ["Zr", 0.8311, 0.3086, 0.7447], ["Zr", 0.6973, 0.498, 0.6921], ["N", 0.2975, 0.1464, 0.955], ["N", 0.3515, 0.7636, 0.8336], ["Zr", 0.6881, 0.1848, 0.9384], ["O", 0.7698, 0.1449, 0.7752], ["O", 0.0038, 0.0452, 0.9617], ["N", 0.4372, 0.1511, 0.902], ["O", 0.2867, 0.0102, 0.8211], ["O", 0.3379, 0.3909, 0.9123], ["O", 0.5106, 0.6644, 0.9162], ["O", 0.5074, 0.8438, 0.717], ["Al", 0.1602, 0.1904, 0.9476], ["O", 0.1546, 0.8321, 0.6637], ["Zr", 0.9942, 0.1376, 0.6886], ["Zr", 0.2607, 0.9756, 0.9232], ["Zr", 0.3081, 0.8368, 0.6921], ["O", 0.8763, 0.8426, 0.9144], ["O", 0.0826, 0.1647, 0.9127], ["Zr", 0.4985, 0.1688, 0.6945], ["Zr", 0.5314, 0.5653, 0.8753], ["Al", 0.5357, 0.3792, 0.7881], ["N", 0.4862, 0.0009, 0.6673], ["Al", 0.0007, 0.826, 0.6778], ["N", 0.1607, 0.343, 0.6713], ["O", 0.5014, 0.5075, 0.9611], ["O", 0.9461, 0.1681, 0.8277], ["O", 0.176, 0.8153, 0.9561]]}, "definitions": "The barrier for holes is the channel's valence edge less the insulator's, and that for electrons is the insulator's conduction edge less the channel's. By our own rule, the glass's valence edge passes over one filled level for every 20 anions, which in oxides usually puts it 0.2 to 0.7 eV under the highest, and with nitrogen can put it further. Its conduction edge passes over up to as many empty levels that are spread over fewer than ten atoms.", "run_times": ["r²SCAN and HSE06 on the channel's crystal (4 atoms): 11 s on 16 vCPUs (Intel Xeon).", "melt, quench and vibrations of the glass with PET-MAD, 6 runs (110 atoms): 2,442 to 2,514 s each on 4 vCPUs (AMD EPYC).", "r²SCAN relaxation of the glass in the DFT code, 6 runs (110 atoms): 165 to 437 s each on 16 vCPUs (AMD EPYC).", "levels of the glass in the DFT code, once with HSE06 and twice with dielectric-dependent PBE0, 6 runs (110 atoms): 210 to 384 s each on 16 vCPUs (AMD EPYC, Intel Xeon).", "melt and quench of the insulator on the channel with PET-MAD, 10 runs (291 atoms): 692 to 2,044 s each on 16 vCPUs (AMD EPYC, Intel Xeon).", "r²SCAN relaxation of the stack in the DFT code, 10 runs (381 atoms): 351 to 694 s each on 16 vCPUs (AMD EPYC, Intel Xeon)."]}